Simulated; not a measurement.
{"material": "amorphous Si₆₈Al₃₂ oxynitride with 68% N", "family": "silicate glasses and oxynitrides", "design": {"base": "Si", "second": "Al", "second_percent": 32, "third": null, "third_percent": 0, "fourth": null, "fourth_percent": 0, "nitrogen": 68}, "nominal_atomic_percent": {"Al": 13.48, "N": 39.35, "O": 18.52, "Si": 28.65}, "method": "The learned potential PET-MAD-S 1.6 cooled 6 melts of about 101 atoms (starting temperature 3600 to 4300 K) at 80 to 94 K/ps, with its pressure corrected to DFT's, to 45% of their starting temperature, and then to 300 K in a few ps. r²SCAN+rVV10 then relaxed each glass's atoms and volume at 0 K. Springs kept the hot anions from pairing. So fast a quench leaves more disorder than a real glass has, and the composition may really crystallise or unmix. VASP then calculated the cells in r²SCAN+rVV10 at one k-point, without spin. A cell counts as relaxed if no force is over 0.15 eV/Å. A learned potential proposes how the ions follow a strain or a field, and directions in which it slides are pinned. That can leave one cell's modulus a fifth too high. The moduli are Voigt's averages, an upper bound. Neighbours are counted within 1.32 times the cation's usual distance to its three nearest anions, and their means are over the cations. The mean bond length averages each kind of bond's median. The formation energy is from the elements' crystals and molecules, whose runs had their own cutoff and k-meshes, with no correction. The electrons' responses are plain r²SCAN's. The spectrum is of independent electrons on a finer mesh, with the empty bands raised by HSE06's shift. Tauc's line is fitted where α is 30,000 to 200,000 per cm, and no gap is given where it ends well below the cells' lowest transitions. The index is at 633 nm, from ε∞ in a finite field, with that spectrum's dispersion.", "check_against_measurements": {"summary": "Against measurements on dense films and bulk glasses of oxides and oxynitrides, this method's mean error, and its root-mean-square error in a change, were: density 1% low and 5% (45 cases); Young's modulus 18% low and 21% (29 cases); index 1% high and 3% (34 cases); dielectric constant κ 3% low and 37% (76 cases); Tauc gap 13% low and 23% (31 cases, and 1 with no value). Over amorphous materials of all sorts, they were 1% high and 2% for 50 bond lengths, and 1% high and 13% for 53 coordination numbers. No formation energy or thermal conductivity was compared.", "properties": {"density": {"bar": "met", "least_change_taken_as_resolved": "12%"}, "Young's modulus": {"bar": "missed, with an error in a change of 21% (23% among films), against a bar of 11% and 64% for predicting no change", "least_change_taken_as_resolved": "26%"}, "refractive index": {"bar": "missed, with an error in a change of 4.1% among films, against a bar of 3.5% and 19% for predicting no change", "least_change_taken_as_resolved": "7%"}, "dielectric constant κ": {"bar": "missed, with an error in a change of 37% (45% among films), against a bar of 15% and 90% for predicting no change", "least_change_taken_as_resolved": "45%"}, "Tauc gap": {"bar": "missed, with an error in a change of 23%, against a bar of 9% and 39% for predicting no change", "least_change_taken_as_resolved": "26%"}, "mean bond length": {"bar": "missed, with an error in a change of 2.7% among films, against a bar of 2% and 22% for predicting no change", "least_change_taken_as_resolved": "4%"}, "mean coordination number": {"bar": "missed, with an error in a change of 13% (15% among films), against a bar of 10% and 69% for predicting no change", "least_change_taken_as_resolved": "17%"}}}, "density_g_per_cm3": {"mean": 2.925, "standard_error": 0.05, "cells": 6}, "youngs_modulus_gpa": {"mean": 196.775, "standard_error": 7.547, "cells": 6}, "refractive_index": {"mean": 1.895, "standard_error": 0.024, "cells": 4}, "static_dielectric_constant": {"mean": 7.984, "standard_error": 0.425, "cells": 4}, "tauc_gap_ev": {"mean": 4.734, "standard_error": 0.102, "cells": 4}, "mean_coordination": {"mean": 4.075, "standard_error": 0.024, "cells": 6}, "mean_bond_length_angstrom": {"mean": 1.764, "standard_error": 0.005, "cells": 6}, "formation_energy_ev_per_atom": {"mean": -1.684, "standard_error": 0.006, "cells": 6}, "reuss_lower_bound_on_youngs_modulus_gpa": 188.856, "neighbours": {"Al": {"N": {"number": 2.878, "median_distance_angstrom": 1.881}, "O": {"number": 1.329, "median_distance_angstrom": 1.839}}, "N": {"Al": {"number": 0.992, "median_distance_angstrom": 1.881}, "Si": {"number": 2.223, "median_distance_angstrom": 1.731}}, "O": {"Al": {"number": 0.973, "median_distance_angstrom": 1.839}, "Si": {"number": 1.473, "median_distance_angstrom": 1.651}}, "Si": {"N": {"number": 3.058, "median_distance_angstrom": 1.731}, "O": {"number": 0.954, "median_distance_angstrom": 1.651}}}, "spectrum": {"note": "Near and below the gap it includes the defect states that so fast a quench leaves.", "photon_energy_ev": [3.7, 4.2, 4.7, 5.2, 5.7, 6.2, 6.7, 7.2, 7.7], "epsilon_2": [0.001, 0.008, 0.051, 0.136, 0.329, 0.706, 1.155, 1.565, 2.098]}, "notes_on_the_results": {"remarks": ["HSE06's highest filled and lowest empty levels at Γ, which may be a defect's, lie 4.01, 3.59, 4.45, 4.57 eV apart in the cells. It puts the six levels on each side of the gap 0.91 eV further apart, on average, than r²SCAN does.", "Tauc's line is fitted to the cells' mean r²SCAN spectrum of independent electrons, raised by that much, where α is 30,000 to 200,000 cm⁻¹. α first reaches 10,000 cm⁻¹ at 5.05 eV and 100,000 cm⁻¹ at 6.25 eV.", "The cells' own indices are 1.926, 1.880, 1.832, 1.938, and those cells' mean density is 2.924 g/cm³."]}, "run_times": ["melt and quench on the learned potential PET-MAD-S 1.6, 6 runs (97 to 102 atoms): 6,593 to 8,324 s each on 4 vCPUs (AMD EPYC).", "r²SCAN+rVV10 relaxation in VASP, 6 runs (97 to 102 atoms): 225 to 381 s each on 16 vCPUs (AMD EPYC, Intel Xeon).", "r²SCAN response to a field in VASP, 4 runs (97 to 102 atoms): 371 to 1,039 s each on 16 vCPUs (AMD EPYC, Intel Xeon).", "r²SCAN+rVV10 force constants in VASP, 4 runs (97 to 102 atoms): 329 to 453 s each on 16 vCPUs (AMD EPYC, Intel Xeon).", "r²SCAN+rVV10 elastic constants in VASP, 6 runs (97 to 102 atoms): 447 to 758 s each on 16 vCPUs (AMD EPYC, Intel Xeon).", "HSE06 levels in VASP, 4 runs (97 to 102 atoms): 77 to 129 s each on 16 vCPUs (AMD EPYC, Intel Xeon).", "r²SCAN optical spectrum in VASP, 4 runs (97 to 102 atoms): 241 to 420 s each on 16 vCPUs (AMD EPYC, Intel Xeon)."]}